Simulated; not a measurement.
{"formula": "SrMgF4", "space_group": "Cmcm", "property": "surface energy and band edges", "of": {"face": "(0 1 0)", "termination": "2 F, with Sr at 0.34 Å beneath it as cut"}, "method": {"name": "r²SCAN on a slab, with HSE06 for the band edges that are marked so", "program": "dft", "known_error": "In our tests on ten faces, ionisation energies were on average 0.4 eV off in HSE06 and 0.8 in r²SCAN, and up to 1.1 and 1.7 too low (MgO), and seven faces' affinities 0.3 and 0.4 eV off on average, and up to 0.9 and 1.2; the surface energy is untested."}, "notes": ["The band edges are the crystal's own, and leave out the face's states in the gap.", "The cut breaks 18.0 Sr–F (2.56 Å) bonds per nm², for the two new faces together.", "The slab is bare and stoichiometric. A learned potential (PET-OMat) chose its cut and starting positions, from which r²SCAN relaxed it, with its middle held. A reconstruction may have been missed.", "The remaining notes are on the crystal's structure and ground state.", "A real form can lie above another if it is made at high pressure or temperature. DFT can also misrank two forms, as r²SCAN puts rutile above anatase, and hcp Co above bcc.", "The gap of a halide in r²SCAN is typically 25 to 35% too narrow, by our tests."], "caution": "Some of these results are doubtful; see the notes after them.", "values": {"surface_energy_J_per_m2": null, "ionisation_energy_eV": 9.25, "electron_affinity_eV": 1.89, "ionisation_energy_hse06_eV": 10.35, "electron_affinity_hse06_eV": 1.66, "gap_at_face_eV": 6.65, "filled_surface_states_above_valence_top_eV": 0.71, "tensile_surface_stress_averaged_over_directions_N_per_m": 0.8, "outer_atoms_move_out_from_slab_middle_A": {"F": -0.13}}, "structure": {"cell": {"a": 4.031, "b": 14.581, "c": 5.511}, "sites": [["Sr", "4c", 0, 0.3358, 0.25], ["Mg", "4c", 0, 0.0904, 0.25], ["F", "4a", 0, 0, 0], ["F", "4c", 0, 0.6, 0.25], ["F", "8f", 0, 0.1873, 0.0014]], "relaxed_in": "r²SCAN", "starting_structure": "a calculated one from the Materials Project", "slab": {"atoms": 36, "thickness_A": 21.9, "surface_cell": {"a": 4.03, "b": 5.51, "gamma": 90.0}}}, "ground_state": {"method": "r²SCAN", "program": "dft", "energy_above_hull_meV_per_atom": 54, "magnetic_order": "none"}, "notes_on_the_results": {"notes": ["Relaxed in a learned potential, the crystal would itself distort in this face's cell. That may have lowered the surface energy by up to 0.22 J/m², so it isn't given as a value. The slab's free planes may have distorted too, so its other values are less sure.", "The gap is wider than any in our tests, so the band edges may be off by more than in those.", "The remaining notes are on the crystal's structure and ground state.", "Another structure of this formula, a measured one (COD 2012071) in space group P2_1, lies 38 meV per atom below the crystal."]}, "run_times": {"this_property": ["The learned potential PET-OMat, first guess at the structure, which DFT may not use (12 atoms): 7 s on 4 vCPUs (AMD EPYC).", "The learned potential PET-OMat, screening and relaxations of candidate slabs, 3 runs (at most 128 atoms): from 79 s (1 face) to 11 min (15 faces) on 16 vCPUs, summing to 15 min.", "r²SCAN relaxation in a fixed cell, 6 runs (cell with vacuum): from 11 s (24 atoms, 12 k-points, 6 steps) to 57 s (108 atoms, 6 k-points, 5 steps) on 16 vCPUs, summing to 2.9 min.", "r²SCAN single point, 7 runs: from 8 s (12 atoms, 96 k-points) to 54 s (72 atoms, 3 k-points, cell with vacuum) on 4 vCPUs (Intel Xeon), summing to 2.7 min.", "r²SCAN single point, 5 runs (cell with vacuum): from 14 s (48 atoms, 4 k-points) to 59 s (72 atoms, 8 k-points) on 16 vCPUs, summing to 2.6 min.", "r²SCAN single point with band energies, 3 runs (cell with vacuum): from 39 s (36 atoms, 20 k-points, bands at 33 k-points) to 2.1 min (108 atoms, 8 k-points, bands at 18 k-points) on 16 vCPUs (Intel Xeon), summing to 4.1 min.", "r²SCAN single point with band energies, 2 runs (12 atoms, bands at 1 k-point): 6 s (36 k-points) and 7 s (48 k-points) on 4 vCPUs (Intel Xeon).", "HSE06 single point with band energies (12 atoms, 36 k-points, bands at 1 k-point): 9 s on 16 vCPUs (Intel Xeon).", "HSE06 single point, 3 runs (cell with vacuum): from 20 s (24 atoms, 9 k-points) to 69 s (48 atoms, 4 k-points) on 16 vCPUs (Intel Xeon), summing to 2.5 min.", "Together these used 7.5 vCPU-hours.", "These runs were for 3 cuts of its faces together."]}}